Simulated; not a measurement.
{"formula": "Sc3Zn3In2", "space_group": "Cmcm", "property": "orbital make-up of the electronic states", "method": {"name": "r²SCAN, with Löwdin's projections of the states", "program": "our DFT code", "known_error": "In our tests on 61 crystals, our DFT code and VASP agreed within 0.05 eV on a centre and 1 point on a share nine times in ten, but another choice of orbitals often changes a share by 10 to 60% of itself, and typically moves a centre by 0.1 eV, or by 0.3 for an early metal's d and 0.7 for a metal's p."}, "notes": ["Our DFT code projects the states on free atoms' orbitals, made orthogonal by Löwdin's method, and our own script averages over energy, so counts and shares are approximate.", "A shell's centre is the mean energy of the middle 80% of its filled states, over all its element's atoms, and its marks are the means around their 10% and 90% points. Its count includes its share of the bonds, so a formally empty shell has one too.", "In our tests against measurement (in arXiv:1505.05245 and arXiv:2007.11150), r²SCAN put the d states of Zn and Cd 1.6 to 3.2 eV too high.", "Energies are from the Fermi level, and states are counted down to −17 eV. A shell may have gaps between its marks, so its centre is a mean and needn't be a level. Weight in a distant band can pull a mark far out, and the centre too.", "Densities of states are of both spins, and are converged to about 5%, except beside narrow peaks and in dips. Those at the Fermi level are averaged over about 0.1 eV, so beside a steep edge they take in its tail.", "The rest of the states lies in shells that aren't named, such as most elements' outer s, or in no orbital, as between the atoms. Most metals' empty p shells aren't projected on, so their neighbours' counts and shares take in part of that weight.", "The d shell of Sc is wide enough to take in part of the neighbours' states, so its weight in the filled states and at the Fermi level can be too high.", "These states are calculated without spin–orbit coupling, which would split In 5p."], "caution": "The crystal's structure or ground state is in some doubt; see the notes after the results.", "values": {"filled_shells": {"Sc 3d": {"electrons_per_atom": 1.9, "centre_eV": -1.33, "lower_mark_eV": -4.8, "upper_mark_eV": -0.2}, "Zn 3d": {"electrons_per_atom": 9.9, "centre_eV": -7.4, "lower_mark_eV": -7.9, "upper_mark_eV": -7.1}, "In 5s": {"electrons_per_atom": 1.4, "centre_eV": -5.97, "lower_mark_eV": -8.6, "upper_mark_eV": -2.4}, "In 5p": {"electrons_per_atom": 3.1, "centre_eV": -2.63, "lower_mark_eV": -6.5, "upper_mark_eV": -0.6}}, "states_at_the_fermi_level_per_eV_per_atom": 0.67, "mean_states_per_eV_per_atom_in_ranges_from_the_fermi_level": {"−1.5 to 0 eV": 0.63, "−0.3 to 0 eV": 0.68, "0 to 0.3 eV": 0.61, "0 to 1.5 eV": 0.63}, "shares_at_the_fermi_level_percent": {"Sc 3d": 72, "In 5p": 12, "Zn 3d": 1, "In 5s": 1, "the rest": 14}, "states_at_the_fermi_level_per_eV_per_atom_of_its_element": {"Sc 3d": 1.29, "Zn 3d": 0.017, "In 5s": 0.02, "In 5p": 0.33}}, "structure": {"cell": {"a": 4.258, "b": 10.801, "c": 13.922}, "sites": [["Sc", "4c", 0, 0.1503, 0.25], ["Sc", "8f", 0, 0.4327, 0.118], ["Zn", "4c", 0, 0.8757, 0.25], ["Zn", "8f", 0, 0.0947, 0.0443], ["In", "8f", 0, 0.2802, 0.5963]], "relaxed_in": "r²SCAN", "starting_structure": "a calculated one from the Alexandria database"}, "ground_state": {"method": "r²SCAN", "program": "our DFT code", "energy_above_hull_meV_per_atom": 91, "magnetic_order": "ferromagnetic", "kind_of_order_is_decided_in_this_method": false}, "notes_on_the_results": {"notes": ["Within 1.5 eV of the Fermi level the density of states, per eV and atom and averaged over about 0.1 eV, is highest (0.74) at +0.45 eV. Within 1.5 eV of the Fermi level it is lowest (0.46) at +1.45 eV.", "The remaining notes are on the crystal's structure and ground state.", "The magnetic order is undecided, since the lowest states are too close to rank with confidence. DFT often gives a metal weak moments that the real one lacks, so this one's may not be real."]}, "run_times": {"this_property": ["Our DFT code, r²SCAN single point with density of states (16 atoms, 243 k-points, 1,445-point k-mesh for the density of states, spin-polarised): 3.4 min on 16 vCPUs (Intel Xeon)."]}}